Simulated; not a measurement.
{"formula": "Pt3Ge2Si2", "space_group": "C2/m", "property": "plasma frequency and Fermi velocity", "method": {"name": "r²SCAN", "program": "The DFT code and BoltzTraP2 26.3.1", "known_error": "In our tests on 28 metals, its plasma frequencies missed the measured ones by 13% in the median and were mostly too high, most of all in the magnets Fe and FeSn, at 1.7 and 2.6 times the measured."}, "notes": ["BoltzTraP2 interpolated the bands from 516 irreducible k-points. The sums over the Fermi surface are at 300 K, without spin–orbit coupling. The plasma frequency is Drude's, unscreened. All electrons are taken to have one mean free path λ, which isn't calculated. Correlations that make electrons heavier are left out."], "structure": {"cell": {"a": 12.292, "b": 3.781, "c": 5.123, "beta": 102.46}, "sites": [["Pt", "2a", 0, 0, 0], ["Pt", "4i", 0.1975, 0, 0.7856], ["Ge", "4i", 0.4483, 0, 0.2722], ["Si", "4i", 0.1877, 0, 0.3088]], "relaxed_in": "r²SCAN", "starting_structure": "a calculated one from the Alexandria database"}, "values": {"plasma_frequency_eV": 4.74, "rms_fermi_velocity_1e5_m_per_s": 7.66, "resistivity_times_mean_free_path_1e-16_ohm_m2": 17.3, "lowest_plasma_frequency_eV": 3.48, "highest_plasma_frequency_eV": 6.11, "resistivity_times_mean_free_path_along_best_axis_1e-16_ohm_m2": 10.6, "resistivity_times_mean_free_path_along_worst_axis_1e-16_ohm_m2": 30.8}, "ground_state": {"method": "r²SCAN", "program": "dft", "energy_above_hull_meV_per_atom": 67, "magnetic_order": "none"}, "notes_on_the_results": {"notes": ["The plasma frequency is 6.11 eV along b, 4.22 at 28° from the normal to the ab plane and 3.48 at 7° from [10−1], with a root mean square of 4.74. On their own k-mesh, these sums have 0.24 states per eV and atom at the Fermi level.", "The resistivity times λ is 10.6 × 10⁻¹⁶ Ω m² along b, 21.1 at 26° from the normal to the ab plane and 30.8 at 6° from [10−1], with a harmonic mean of 17.3."]}, "run_times": {"this_property": ["r²SCAN single point with band energies, 3 runs (7 atoms, 392 k-points): from 9 s (bands at 184 k-points) to 13 s (bands at 320 k-points) on 16 vCPUs, summing to 34 s.", "BoltzTraP2, band interpolation and Boltzmann transport, 2 runs (7 atoms, 5 bands): 7 s (516 irreducible k-points) and 8 s (184 irreducible k-points) on 4 vCPUs (AMD EPYC).", "Together these used 10 vCPU-minutes."]}}